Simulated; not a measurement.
{"material": "amorphous SiO₂/largely crystalline HfO₂ with an oxide layer of Ce, at 10.9×10¹⁴ cations/cm²", "family": "thinner and thicker dipole layers between amorphous silica and largely crystalline hafnia", "design": {"dopant": "Ce", "codopant": null, "share": 50, "cations": 12}, "added_cations_1e14_per_cm2": {"Ce": 10.88}, "method": "Learned potentials made this structure. NEP89 quenched the two films, and PET-MAD relaxed them, and then, with every mass set to 25 u, melted the middle of the stack at 5000 K, held it at 3200 K for 4.5 ps, cooled it to 1400 K in 9 ps and then to 100 K, and relaxed it. r²SCAN at 500 eV (PAW, Γ point, dipole correction) then relaxed it for up to 12 steps, towards 0.12 eV/Å. Atoms tagged 0 stayed where the potentials put them, and those tagged 2 moved as one body. The undoped stacks' and crystalline oxides' values were calculated beforehand in the DFT code, with the same PAW files. A threshold shift is the vacuum step of a blank, which is the same stack with a layer of HfO₂, less this stack's. The blank's layer has as many cations as this one. What HSE06 adds to the blank is taken from a blank with eight. No cell was tested for whether bonds still join the silica to the hafnia.", "check_against_measurements": "At this dose the method failed its check. With La, Al and Y, mean shifts from the blank were 0.37 V off, where predicting no shift gives 0.29, though the three came out in the measured order. From the stack with no layer, which wasn't the check's zero, they were 0.20 V off. The measured values were interpolated or scaled from other doses, and the other elements and quantities are unchecked at this one. No measured shift was compared for Ce.", "limits": "There is no silicon channel, gate metal or fixed charge, and the layer was put at the interface by hand. The potentials have no explicit long-range electrostatics. PET-MAD's energies favour large dipoles more than r²SCAN's do, so it probably exaggerates differences between layers. The slab's free faces can set its gap. The melt's height is fixed by an assumed volume for each oxide, which the added thickness mostly repeats.", "note": "This is one small glass. Its step scatters from glass to glass by 0.6 to 1.2 V, depending on the layer, so only the mean of many is a prediction. A state's shares are as the DFT code divides it among the atoms, and another division would give other shares.", "zero_of_the_shifts": "The blank only adds HfO₂ to HfO₂, which should shift nothing, yet its vacuum step lies 0.41 ± 0.05 V from that of the stack with no layer, for an unknown cause. So the zero of these shifts is unsure by about that much, and those from the blank were mostly more negative than the measured ones.", "threshold_shift_of_all_cells_V": {"mean": -0.742, "standard_error": 0.063, "cells": 125, "mean_from_the_stack_with_no_layer": -0.341}, "r2SCAN": {"vacuum_step_hafnia_less_silica_eV": -1.106, "slab_gap_eV": 1.549, "highest_filled_state_shares": {"O": 0.95, "Si": 0.0, "Hf": 0.05, "Ce": 0.0}, "lowest_empty_state_shares": {"O": 0.03, "Si": 0.0, "Hf": 0.0, "Ce": 0.97}, "threshold_shift_V": -0.649, "largest_force_left_eV_per_angstrom": 0.113, "dopants": {"Ce": {"effective_coordination_number": 5.15, "oxygen_bond_angstrom": 2.245, "share_of_its_oxygens_on_Si": 0.4, "share_of_its_oxygens_on_Hf": 0.48}}, "Si_O_Si_bridges": 39, "oxygens_on_one_Si": 18, "O_O_bonds": 0}, "structure_from_the_learned_potentials": {"cell_angstrom": [10.5, 10.5, 31.0], "elements": "O Si O Si O O O O O O Si O Si O O O O Si O Si O O O Si O O Si O O O O Si Si Si O O Si O Si O O O O O O O Si Si Si O Si O Si Si O Si O O O O Si O Si Si O O O O O O Si O O Hf O O Hf Hf Hf Hf O Hf O O Hf O Hf Hf Hf Hf O Hf O O O Hf O O Hf Hf O O O O O O O O O O O Hf Hf O O O O O Hf O Hf Hf O Hf Hf O O O Hf O O O O O O O Hf O O O O O O O O Ce O O O O O O O Ce O Ce Ce O O Ce O Ce O O O O O Ce O Ce Ce O Ce O Ce Ce O O O O", "tags": "011100111010010010100100011001100000111000110001110100000111101111111011211212222112122221111221122112222122121211212221211211122221121111121211111111111111111111111111111111111111", "positions_angstrom": [[3.092, 1.121, 7.699], [2.286, 9.345, 13.795], [5.394, 6.176, 9.72], [6.977, 1.003, 11.69], [2.183, 6.984, 5.908], [3.866, 6.94, 7.948], [1.776, 2.375, 9.488], [2.172, 9.059, 12.184], [2.045, 2.66, 14.202], [9.058, 6.115, 8.617], [1.48, 10.28, 11.334], [5.565, 9.463, 7.54], [1.804, 0.98, 8.664], [0.466, 4.649, 9.256], [3.583, 2.873, 5.885], [0.832, 9.074, 6.546], [9.838, 2.527, 10.354], [8.568, 6.41, 7.106], [10.385, 10.221, 11.641], [7.041, 9.083, 8.102], [3.903, 4.361, 8.182], [3.676, 10.062, 14.172], [1.005, 6.893, 8.219], [4.42, 4.039, 6.667], [9.868, 6.897, 6.217], [5.384, 7.915, 11.759], [7.256, 1.468, 14.459], [9.535, 0.22, 5.538], [8.294, 2.97, 8.167], [4.986, 7.56, 14.565], [1.867, 10.276, 9.752], [8.001, 0.454, 6.071], [0.483, 0.132, 6.273], [3.167, 1.306, 6.094], [6.786, 10.088, 5.333], [8.024, 4.979, 6.484], [2.59, 4.848, 11.707], [7.62, 6.66, 11.037], [7.675, 5.164, 11.803], [7.524, 7.674, 7.348], [7.779, 2.079, 5.892], [0.487, 0.898, 7.719], [6.848, 8.626, 9.64], [10.446, 7.039, 10.643], [7.997, 10.326, 7.6], [5.934, 3.531, 6.874], [3.774, 6.914, 6.304], [8.333, 2.83, 9.789], [0.708, 3.363, 10.154], [6.689, 9.383, 16.187], [7.532, 3.424, 6.816], [3.782, 3.919, 12.211], [3.947, 5.738, 9.055], [5.308, 9.598, 5.943], [4.627, 8.132, 5.592], [0.841, 7.464, 6.695], [4.285, 0.281, 5.526], [5.365, 1.018, 11.832], [7.448, 1.56, 10.25], [1.046, 10.229, 14.415], [8.274, 9.777, 16.085], [4.343, 5.45, 5.84], [0.016, 6.205, 9.286], [6.206, 7.348, 10.507], [7.834, 4.147, 10.55], [2.413, 5.99, 12.867], [1.225, 3.942, 11.588], [2.9, 5.59, 10.281], [9.25, 8.463, 15.966], [1.712, 0.873, 5.461], [1.352, 6.609, 13.95], [7.47, 9.99, 11.989], [3.738, 2.996, 23.661], [0.174, 4.69, 19.002], [8.339, 1.795, 19.377], [8.938, 8.242, 25.615], [6.699, 4.91, 19.57], [10.235, 2.991, 25.243], [2.324, 8.243, 24.142], [4.987, 2.991, 25.245], [6.459, 9.991, 23.853], [6.306, 8.189, 19.929], [10.465, 7.257, 13.435], [8.987, 6.49, 23.657], [8.825, 10.024, 21.549], [8.938, 1.244, 25.615], [10.235, 6.49, 25.243], [10.236, 9.99, 25.244], [7.572, 1.241, 24.139], [5.321, 3.198, 16.505], [10.195, 0.917, 21.112], [6.448, 1.014, 19.521], [1.885, 5.206, 17.961], [8.987, 9.99, 23.658], [3.689, 8.244, 25.618], [8.966, 6.616, 21.514], [6.212, 5.043, 12.44], [3.689, 4.748, 25.619], [2.323, 4.744, 24.143], [3.758, 6.428, 21.562], [0.123, 6.216, 20.381], [0.879, 4.742, 25.665], [3.689, 1.244, 25.618], [8.938, 4.743, 25.616], [1.21, 6.493, 23.854], [5.051, 0.765, 20.985], [8.989, 2.992, 23.657], [6.132, 8.24, 25.663], [2.63, 1.241, 22.012], [6.46, 2.991, 23.854], [0.563, 2.732, 18.168], [4.986, 9.99, 25.244], [3.656, 9.958, 21.541], [3.452, 2.454, 16.606], [6.131, 1.241, 25.666], [2.851, 6.826, 19.801], [1.209, 2.992, 23.856], [1.21, 9.993, 23.855], [7.573, 4.741, 24.14], [3.104, 2.799, 19.766], [2.322, 1.243, 24.144], [3.627, 6.392, 17.862], [2.256, 9.883, 20.101], [7.572, 8.242, 24.14], [1.245, 8.05, 20.261], [0.245, 3.415, 20.69], [5.444, 6.611, 18.786], [3.738, 9.993, 23.66], [4.986, 6.491, 25.243], [6.459, 6.491, 23.853], [3.738, 6.494, 23.659], [8.071, 4.751, 21.943], [7.736, 6.711, 19.918], [0.88, 8.242, 25.667], [7.76, 1.247, 22.023], [5.309, 9.603, 18.815], [8.828, 2.879, 21.147], [2.751, 4.764, 22.039], [5.744, 1.455, 17.686], [0.88, 1.241, 25.667], [0.941, 5.526, 15.054], [6.131, 4.74, 25.665], [7.585, 9.798, 19.949], [10.281, 2.436, 15.417], [5.054, 3.393, 14.493], [1.756, 3.641, 16.26], [8.32, 0.216, 14.662], [2.47, 8.159, 22.053], [6.293, 2.983, 20.337], [5.763, 0.843, 14.524], [7.636, 1.949, 12.922], [3.308, 8.131, 17.074], [2.338, 0.075, 17.181], [9.216, 8.305, 11.938], [4.946, 8.256, 21.344], [4.999, 5.538, 14.044], [0.232, 1.68, 13.594], [8.674, 4.251, 19.499], [7.328, 2.58, 15.626], [8.832, 6.203, 14.93], [6.99, 5.616, 15.203], [5.951, 9.066, 13.549], [1.986, 1.134, 12.1], [2.126, 7.914, 14.597], [8.995, 0.289, 17.132], [9.699, 4.676, 17.142], [4.169, 5.048, 16.403], [8.83, 2.644, 17.354], [7.684, 8.206, 22.024], [1.391, 1.574, 19.987], [0.937, 9.214, 16.7], [0.505, 8.308, 18.452], [3.949, 1.919, 13.231], [6.536, 4.122, 17.788], [4.533, 10.063, 16.87], [4.272, 3.039, 21.43], [5.225, 5.201, 21.042], [7.867, 7.861, 13.554], [8.815, 5.128, 12.925], [10.154, 8.463, 21.431]]}, "structure_after_r2SCAN": {"cell_angstrom": [10.5, 10.5, 31.0], "elements": "O Si O Si O O O O O O Si O Si O O O O Si O Si O O O Si O O Si O O O O Si Si Si O O Si O Si O O O O O O O Si Si Si O Si O Si Si O Si O O O O Si O Si Si O O O O O O Si O O Hf O O Hf Hf Hf Hf O Hf O O Hf O Hf Hf Hf Hf O Hf O O O Hf O O Hf Hf O O O O O O O O O O O Hf Hf O O O O O Hf O Hf Hf O Hf Hf O O O Hf O O O O O O O Hf O O O O O O O O Ce O O O O O O O Ce O Ce Ce O O Ce O Ce O O O O O Ce O Ce Ce O Ce O Ce Ce O O O O", "tags": "011100111010010010100100011001100000111000110001110100000111101111111011211212222112122221111221122112222122121211212221211211122221121111121211111111111111111111111111111111111111", "positions_angstrom": [[3.092, 1.121, 7.699], [2.369, 9.244, 13.771], [5.41, 6.17, 9.697], [7.072, 0.876, 11.686], [2.183, 6.984, 5.908], [3.866, 6.94, 7.948], [1.772, 2.364, 9.497], [2.218, 8.968, 12.158], [2.122, 2.59, 14.16], [9.058, 6.115, 8.617], [1.543, 10.208, 11.317], [5.565, 9.463, 7.54], [1.804, 0.98, 8.664], [0.481, 4.643, 9.266], [3.583, 2.873, 5.885], [0.832, 9.074, 6.546], [9.836, 2.543, 10.376], [8.568, 6.41, 7.106], [10.457, 10.18, 11.667], [7.041, 9.083, 8.102], [3.903, 4.361, 8.182], [3.767, 9.947, 14.132], [1.005, 6.893, 8.219], [4.42, 4.039, 6.667], [9.868, 6.897, 6.217], [5.402, 7.915, 11.731], [7.369, 1.27, 14.47], [9.535, 0.22, 5.538], [8.294, 2.97, 8.167], [5.104, 7.472, 14.625], [1.889, 10.25, 9.729], [8.001, 0.454, 6.071], [0.483, 0.132, 6.273], [3.167, 1.306, 6.094], [6.786, 10.088, 5.333], [8.024, 4.979, 6.484], [2.679, 4.749, 11.714], [7.639, 6.65, 11.012], [7.667, 5.146, 11.759], [7.524, 7.674, 7.348], [7.779, 2.079, 5.892], [0.487, 0.898, 7.719], [6.846, 8.624, 9.631], [10.469, 7.011, 10.643], [7.997, 10.326, 7.6], [5.934, 3.531, 6.874], [3.774, 6.914, 6.304], [8.33, 2.799, 9.785], [0.716, 3.36, 10.166], [6.881, 9.235, 16.303], [7.532, 3.424, 6.816], [3.845, 3.775, 12.187], [3.947, 5.738, 9.055], [5.308, 9.598, 5.943], [4.627, 8.132, 5.592], [0.841, 7.464, 6.695], [4.285, 0.281, 5.526], [5.468, 0.86, 11.881], [7.498, 1.493, 10.257], [1.136, 10.141, 14.381], [8.448, 9.552, 16.054], [4.343, 5.45, 5.84], [0.02, 6.191, 9.275], [6.224, 7.338, 10.482], [7.773, 4.106, 10.523], [2.539, 5.886, 12.89], [1.277, 3.892, 11.602], [2.938, 5.54, 10.306], [9.369, 8.204, 15.876], [1.712, 0.873, 5.461], [1.471, 6.491, 13.974], [7.595, 9.867, 11.967], [3.855, 2.739, 23.613], [0.334, 4.468, 19.0], [8.49, 1.53, 19.271], [9.055, 7.986, 25.567], [6.851, 4.669, 19.576], [10.352, 2.734, 25.196], [2.441, 7.987, 24.095], [5.104, 2.735, 25.197], [6.576, 9.735, 23.805], [6.467, 7.951, 19.936], [10.573, 7.094, 13.449], [9.104, 6.234, 23.61], [8.971, 9.777, 21.514], [9.055, 0.988, 25.567], [10.352, 6.234, 25.195], [10.353, 9.734, 25.196], [7.689, 0.985, 24.092], [5.474, 2.974, 16.472], [10.313, 0.668, 21.054], [6.588, 0.765, 19.517], [2.035, 4.97, 17.928], [9.104, 9.734, 23.61], [3.806, 7.988, 25.571], [9.107, 6.38, 21.48], [6.219, 5.063, 12.428], [3.806, 4.491, 25.571], [2.44, 4.488, 24.096], [3.885, 6.177, 21.524], [0.265, 5.977, 20.354], [0.996, 4.485, 25.618], [3.806, 0.988, 25.57], [9.056, 4.486, 25.568], [1.327, 6.237, 23.806], [5.191, 0.54, 20.991], [9.106, 2.735, 23.609], [6.249, 7.984, 25.615], [2.751, 0.989, 21.954], [6.577, 2.734, 23.807], [0.707, 2.521, 18.091], [5.103, 9.734, 25.196], [3.795, 9.707, 21.501], [3.621, 2.196, 16.438], [6.248, 0.984, 25.618], [2.967, 6.581, 19.766], [1.326, 2.735, 23.808], [1.327, 9.737, 23.807], [7.69, 4.485, 24.092], [3.277, 2.54, 19.723], [2.439, 0.986, 24.096], [3.774, 6.183, 17.871], [2.407, 9.635, 20.058], [7.689, 7.985, 24.092], [1.372, 7.824, 20.216], [0.375, 3.154, 20.63], [5.579, 6.38, 18.795], [3.855, 9.736, 23.612], [5.103, 6.234, 25.196], [6.576, 6.234, 23.805], [3.855, 6.238, 23.611], [8.209, 4.503, 21.867], [7.896, 6.464, 19.876], [0.998, 7.985, 25.619], [7.876, 0.985, 21.957], [5.431, 9.393, 18.858], [8.941, 2.615, 21.089], [2.882, 4.513, 21.989], [5.841, 1.239, 17.696], [0.998, 0.984, 25.62], [1.123, 5.397, 15.084], [6.248, 4.484, 25.618], [7.741, 9.558, 19.906], [10.351, 2.348, 15.335], [5.224, 3.247, 14.454], [1.89, 3.446, 16.243], [8.421, 0.009, 14.647], [2.59, 7.909, 22.005], [6.508, 2.733, 20.336], [5.869, 0.674, 14.579], [7.739, 1.787, 12.942], [3.494, 7.922, 17.09], [2.461, -0.113, 17.259], [9.288, 8.214, 12.004], [5.074, 8.003, 21.32], [5.084, 5.421, 14.131], [0.329, 1.598, 13.523], [8.83, 3.99, 19.427], [7.468, 2.382, 15.631], [8.93, 6.011, 14.91], [7.085, 5.396, 15.217], [6.014, 8.959, 13.534], [2.092, 1.046, 12.078], [2.221, 7.823, 14.591], [9.385, -0.015, 17.012], [9.856, 4.498, 17.124], [4.312, 4.823, 16.408], [8.979, 2.5, 17.346], [7.793, 7.955, 21.961], [1.541, 1.317, 19.93], [0.95, 9.13, 16.686], [0.608, 8.126, 18.431], [4.051, 1.811, 13.267], [6.661, 3.877, 17.797], [4.636, 9.87, 16.921], [4.424, 2.787, 21.422], [5.354, 4.936, 21.019], [7.929, 7.72, 13.575], [8.846, 5.076, 12.841], [10.282, 8.21, 21.395]]}, "run_times": ["melt and quench of 2 cells with the learned potential PET-MAD, 64 runs (180 atoms): 2,544 to 5,465 s each on 4 vCPUs (AMD EPYC, Intel Xeon).", "r²SCAN relaxation, 127 runs (180 atoms): 558 to 12,392 s each on 16 vCPUs (AMD EPYC, Intel Xeon).", "HSE06 single point, 4 runs (180 atoms): 775 to 987 s each on 16 vCPUs (AMD EPYC, Intel Xeon)."]}